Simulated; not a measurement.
{"formula": "Zr2Cr4Zn3C3", "space_group": "C2/c", "property": "magnetic ground state among collinear orders", "method": {"name": "r²SCAN", "program": "dft", "known_error": "On metals of V to Ni other than oxides and halides in our tests, it told rightly whether a magnet has a net moment or is an antiferromagnet in 82 of 96, made strong magnets' net moments 14% too large on average, and gave moments to 13 of 22 that have no magnetic order. Its competing phases and elements may have used any of our builds. Put on one zero, their energies agreed within 0.13 meV per atom in nine of ten, but about one magnetic run in fifty ended in another state."}, "notes": ["The moments are spins alone, and a site's is that within a sphere whose radius is about 0.4 of its atom's shortest bond.", "A label such as Cr1 counts that element's sites, in the structure's order.", "r²SCAN puts the magnetic metals Cr, Fe and Co too low in energy beside many of their compounds, so one that has been made can seem unstable, most of all where that element is among its competing phases.", "Plain r²SCAN's moments in the antiferromagnetic metals that we tested were about right where the measured ones are large, but 1 to 2 μB too high where those are about 2 μB or less. Plain r²SCAN also gives moments, small or large, to many metals that have no magnetic order."], "caution": "Some of these results are doubtful; see the notes after them.", "structure": {"cell": {"a": 9.014, "b": 5.197, "c": 13.285, "beta": 103.27}, "sites": [["Zr", "8f", 0.0421, 0.08, 0.8878], ["Cr", "8f", 0.1089, 0.4082, 0.0754], ["Cr", "8f", 0.2287, 0.4206, 0.4245], ["Zn", "4e", 0, 0.4308, 0.25], ["Zn", "8f", 0.2439, 0.1591, 0.2516], ["C", "4c", 0.25, 0.25, 0], ["C", "8f", 0.0856, 0.2575, 0.5001]], "relaxed_in": "r²SCAN", "starting_structure": "a calculated one from the Open Quantum Materials Database"}, "values": {"magnetic_order": "antiferromagnetic", "kind_of_order_is_decided_in_this_method": true, "net_moment_μB_per_formula_unit": 0.0, "site_moments_μB": {"Zr": [0.03, -0.03], "Cr1": [1.46, -1.46], "Cr2": [1.5, -1.5]}, "list_of_orders": [{"order": "the ground state's order (spins opposed in all of the Cr1–Cr1 pairs at 2.61 Å, all of the Cr2–Cr2 pairs at 2.61 Å, all of the Cr1–Cr2 pairs at 2.62 Å and none at 4.52 Å)", "energy_meV_per_magnetic_atom": -32}, {"order": "spins opposed in all of the Cr1–Cr1 pairs at 2.61 Å, all of the Cr2–Cr2 pairs at 2.61 Å, all of the Cr1–Cr2 pairs at 2.62 Å and all at 4.52 Å", "energy_meV_per_magnetic_atom": -24}, {"order": "spins opposed in half of the Cr1–Cr1 pairs at 2.61 Å, half of the Cr2–Cr2 pairs at 2.61 Å, half of the Cr1–Cr2 pairs at 2.62 Å and half at 4.52 Å", "energy_meV_per_magnetic_atom": -12.8}, {"order": "parallel spins", "energy_meV_per_magnetic_atom": 0}]}, "ground_state": {"method": "r²SCAN", "program": "dft", "energy_above_hull_meV_per_atom": 34}, "notes_on_the_results": {"notes": ["By their coarse meshes of k-points, the list's energies can be several meV off.", "Spins are opposed in all of the Cr2–Cr2 pairs at 2.64 Å and in all of the Cr1–Cr1 pairs at 2.64 Å. The spins form (001) layers 1.9 to 4.5 Å apart, two up and two down.", "This is the lowest state found from 59 collinear starts. The list's distances and energies, per Cr, are from rougher runs with fewer k-points, on the structure relaxed from parallel spins. With the two compared states relaxed and with the full k-points, this state lies 41 meV per Cr below parallel spins. The list leaves out further states, from +5.6 up."]}}